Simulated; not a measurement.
{"formula": "WO3", "space_group": "P6_3cm", "property": "effective masses", "method": {"name": "r²SCAN without spin–orbit coupling or phonons, as the bare bands' conductivity masses, averaged over each edge's carriers at 300 K", "program": "The DFT code and BoltzTraP2 26.3.1", "known_error": "In our tests against HSE06 with spin–orbit coupling, r²SCAN's mean masses were 8% off for the electrons of 12 semiconductors and 13% off for the holes of nine, which were mostly too light."}, "notes": ["A carrier's mass is the harmonic mean over directions.", "The distance to the next band is the least at one k-point, among the states within 0.1 eV of the edge.", "Spin–orbit coupling on its heavy atoms can change the masses markedly.", "Coordinates of k are in the reciprocal axes of the conventional cell.", "The remaining notes are on the crystal's structure and ground state.", "The gap in r²SCAN is typically 20 to 30% too narrow, by our tests.", "With spin–orbit coupling a gap in r²SCAN is usually too narrow, so it needn't be nearer the real one than the gap without."], "caution": "The crystal's structure or ground state is in some doubt; see the notes after the results.", "structure": {"cell": {"a": 7.385, "c": 7.674}, "sites": [["W", "6c", 0.471, 0, 0], ["O", "6c", 0.4969, 0, 0.2303], ["O", "12d", 0.2086, 0.4253, 0.4775]], "relaxed_in": "r²SCAN", "starting_structure": "a calculated one from the Materials Project"}, "values": {"electron_mass_mₑ": 0.91, "electron_masses_by_direction_mₑ": {"in the ab plane": 3.3, "along c": 0.37}, "electron_density_of_states_mass_mₑ": 2.4, "effective_density_of_conduction_states_at_300_K_per_cm3": 9.4e+19, "conduction_bottom_at": "near k = (0.1, 0, 0)", "distance_to_the_next_conduction_band_eV": 0.18, "hole_mass_mₑ": 2.0, "hole_masses_by_direction_mₑ": {"in the ab plane": 3.0, "along c": 1.2}, "hole_density_of_states_mass_mₑ": 6.2, "effective_density_of_valence_states_at_300_K_per_cm3": 3.9e+20, "valence_top_at": "near k = (0.1, 0, 0)", "distance_to_the_next_valence_band_eV": 0.0}, "measured": ["Measured on WO3 (P21/c): electron mass 0.9 m_e (298 K, approximate value)."], "ground_state": {"method": "r²SCAN", "program": "dft", "energy_above_hull_meV_per_atom": 11, "magnetic_order": "none"}, "notes_on_the_results": {"notes": ["Two bands meet at the valence top.", "The remaining notes are on the crystal's structure and ground state.", "The crystal lies 11 meV per atom above another structure of this formula, a measured one (COD 2106293) in space group P-1."]}, "run_times": {"this_property": ["r²SCAN single point with band energies, 5 runs (24 atoms, 3×3×3 k-mesh): from 11 s (bands at 28 k-points) to 80 s (bands at 320 k-points) on 16 vCPUs (AMD EPYC), summing to 3.7 min.", "r²SCAN single point with band energies, 2 runs (24 atoms, 3×3×3 k-mesh): 12 s (bands at 1 k-point) and 19 s (bands at 14 k-points) on 4 vCPUs (AMD EPYC).", "BoltzTraP2, band interpolation and Boltzmann transport (24 atoms, 7 bands, 377 irreducible k-points): 19 s on 4 vCPUs (AMD EPYC).", "Together these used 63 vCPU-minutes."]}}